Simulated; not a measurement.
{"formula": "MgAlO(PO4)", "space_group": "P2_1/c", "property": "phonon spectrum", "method": {"name": "harmonic phonons by finite displacements in r²SCAN", "program": "The DFT code for the forces and phonopy 4.13 for the interpolation, with our own scripts for the force constants and sums", "known_error": "In our tests of r²SCAN on insulators without moments, the highest optical frequency at Γ, without any longitudinal shift, was typically 1.3% from the measured one (91 crystals) and the entropy at 298 K 1.2% (62), with nine in ten within about 6 and 4%, but one soft polar mode was 30% too low."}, "notes": ["The force constants are from frozen waves at 8 distinct wavevectors, on a superlattice that is at least 10 Å across.", "The LO–TO splitting is from Born charges and ε∞ found by perturbation theory with r²SCAN.", "The optical frequencies at Γ are without the shift of the longitudinal modes.", "The sums over the modes are given whether or not the crystal survives to each temperature, and leave out anharmonicity and thermal expansion.", "An instability between the calculated wavevectors could be missed, as could a weak one to a uniform strain.", "The Debye temperature is that of a Debye spectrum with the same mean frequency, and can lie far from the usual one, which rests on the sound waves.", "The dispersion's lines are in the reciprocal axes of the conventional cell, and run from Γ up to the wave that doubles the primitive cell. A point with * is interpolated, which is least sure for the lowest branches, and can make a real mode imaginary. At ζ = 0 the longitudinal modes have their shift for that direction. Only the lowest and the highest modes are listed, and … stands for the rest.", "Wavevectors q are in the reciprocal axes of the conventional cell.", "The remaining notes are on the crystal's structure and ground state.", "The gap in r²SCAN is typically 20 to 30% too narrow, by our tests."], "structure": {"cell": {"a": 7.125, "b": 10.326, "c": 5.262, "beta": 90.31}, "sites": [["Mg", "4e", 0.0204, 0.1426, 0.0928], ["Al", "4e", 0.3597, 0.1705, 0.6758], ["P", "4e", 0.2208, 0.5936, 0.913], ["O", "4e", 0.0896, 0.685, 0.0598], ["O", "4e", 0.1164, 0.5397, 0.6797], ["O", "4e", 0.2712, 0.2099, 0.9727], ["O", "4e", 0.2781, 0.0166, 0.5916], ["O", "4e", 0.3957, 0.6672, 0.828]], "relaxed_in": "r²SCAN", "starting_structure": "a calculated one from the Materials Project"}, "values": {"has_imaginary_modes": false, "highest_frequency_cm-1": 1247, "optical_frequencies_at_gamma_cm-1": [103, 106, 110, 129, 138, 144, 150, 151, 154, 164, 174, 178, 183, 185, 192, 192, 200, 211, 213, 220, 233, 248, 257, 274, 279, 302, 308, 312, 315, 321, 328, 330, 338, 340, 344, 355, 360, 377, 387, 396, 400, 400, 403, 441, 441, 443, 456, 470, 478, 481, 483, 487, 490, 500, 502, 509, 511, 561, 565, 566, 573, 577, 609, 615, 619, 654, 670, 677, 680, 685, 739, 748, 750, 831, 831, 876, 886, 1016, 1027, 1037, 1038, 1050, 1059, 1068, 1079, 1109, 1111, 1114, 1134, 1141, 1147, 1173, 1218], "highest_longitudinal_frequency_at_gamma_cm-1": 1247, "frequencies_at_zone_boundary_cm-1": {"q = (0, 1/2, 0)": [63, 63, 80, 80, 111, 111, 120, 120, 142, 142, 151, 151, 162, 162, 175, 175, 187, 187, 198, 198, 220, 220, 239, 239, 255, 255, 268, 268, 302, 302, 315, 315, 328, 328, 335, 335, 342, 342, 360, 360, 382, 382, 398, 398, 410, 410, 431, 431, 460, 460, 473, 473, 481, 481, 493, 493, 508, 508, 521, 521, 565, 565, 570, 570, 590, 590, 623, 623, 659, 659, 683, 683, 724, 724, 750, 750, 831, 831, 891, 891, 1020, 1020, 1040, 1040, 1062, 1062, 1077, 1077, 1112, 1112, 1118, 1118, 1161, 1161, 1222, 1222], "q = (1/2, 0, 0)": [66, 87, 93, 93, 114, 117, 128, 132, 139, 141, 159, 161, 168, 172, 177, 181, 191, 198, 200, 202, 206, 221, 231, 241, 254, 254, 266, 279, 282, 282, 305, 308, 315, 322, 323, 328, 339, 348, 354, 356, 358, 372, 384, 411, 431, 443, 446, 446, 447, 462, 469, 471, 485, 493, 499, 502, 503, 509, 520, 531, 566, 568, 571, 575, 578, 590, 611, 616, 660, 670, 679, 684, 698, 730, 761, 765, 831, 832, 877, 877, 1024, 1027, 1034, 1040, 1053, 1056, 1069, 1076, 1101, 1115, 1131, 1134, 1155, 1168, 1211, 1239], "q = (1/2, 1/2, 0)": [83, 83, 100, 100, 123, 123, 133, 133, 138, 138, 142, 142, 151, 151, 183, 183, 196, 196, 218, 218, 224, 224, 234, 234, 261, 261, 264, 264, 272, 272, 306, 306, 318, 318, 326, 326, 336, 336, 353, 353, 372, 372, 399, 399, 434, 434, 443, 443, 458, 458, 473, 473, 489, 489, 495, 495, 505, 505, 529, 529, 570, 570, 574, 574, 583, 583, 617, 617, 652, 652, 688, 688, 721, 721, 760, 760, 832, 832, 879, 879, 1027, 1027, 1034, 1034, 1054, 1054, 1074, 1074, 1106, 1106, 1138, 1138, 1156, 1156, 1226, 1226], "q = (1/2, 0, 1/2)": [94, 94, 122, 122, 132, 132, 142, 142, 151, 151, 163, 163, 174, 174, 184, 184, 191, 191, 213, 213, 227, 227, 239, 239, 255, 255, 275, 275, 285, 285, 293, 293, 302, 302, 312, 312, 341, 341, 366, 366, 380, 380, 394, 394, 415, 415, 427, 427, 459, 459, 473, 473, 477, 477, 490, 490, 507, 507, 538, 538, 560, 560, 572, 572, 588, 588, 614, 614, 635, 635, 694, 694, 736, 736, 744, 744, 870, 870, 871, 871, 1019, 1019, 1037, 1037, 1049, 1049, 1100, 1100, 1109, 1109, 1135, 1135, 1173, 1173, 1178, 1178], "q = (0, 1/2, 1/2)": [103, 103, 117, 117, 122, 122, 137, 137, 150, 150, 180, 180, 181, 181, 190, 190, 201, 201, 204, 204, 226, 226, 250, 250, 252, 252, 266, 266, 298, 298, 299, 299, 310, 310, 315, 315, 352, 352, 354, 354, 381, 381, 387, 387, 400, 400, 417, 417, 465, 465, 471, 471, 478, 478, 483, 483, 500, 500, 516, 516, 564, 564, 568, 568, 589, 589, 613, 613, 659, 659, 693, 693, 726, 726, 747, 747, 870, 870, 882, 882, 1028, 1028, 1033, 1033, 1050, 1050, 1102, 1102, 1111, 1111, 1128, 1128, 1148, 1148, 1191, 1191], "q = (0, 0, 1/2)": [106, 106, 124, 124, 126, 126, 139, 139, 148, 148, 162, 162, 184, 184, 189, 189, 196, 196, 209, 209, 229, 229, 249, 249, 251, 251, 272, 272, 292, 292, 302, 302, 308, 308, 318, 318, 337, 337, 372, 372, 375, 375, 392, 392, 400, 400, 418, 418, 464, 464, 471, 471, 476, 476, 479, 479, 502, 502, 517, 517, 565, 565, 571, 571, 589, 589, 614, 614, 656, 656, 692, 692, 726, 726, 747, 747, 869, 869, 882, 882, 1027, 1027, 1036, 1036, 1047, 1047, 1106, 1106, 1115, 1115, 1128, 1128, 1147, 1147, 1188, 1188], "q = (1/2, 1/2, 1/2)": [113, 113, 123, 123, 125, 125, 140, 140, 153, 153, 157, 157, 177, 177, 183, 183, 194, 194, 195, 195, 230, 230, 243, 243, 256, 256, 276, 276, 289, 289, 290, 290, 303, 303, 315, 315, 350, 350, 370, 370, 371, 371, 388, 388, 417, 417, 424, 424, 463, 463, 466, 466, 487, 487, 494, 494, 501, 501, 531, 531, 562, 562, 572, 572, 585, 585, 616, 616, 640, 640, 690, 690, 738, 738, 744, 744, 870, 870, 870, 870, 1019, 1019, 1038, 1038, 1047, 1047, 1098, 1098, 1112, 1112, 1131, 1131, 1176, 1176, 1177, 1177]}, "dispersion_cm-1": {"(ζ, 0, 0)": {"ζ = 0": [0, 0, 0, 103, 109, 110, 129, 138, 144, 150, 151, 154, 164, 174, 178, 183, 185, "…", 1141, 1147, 1173, 1211, 1239], "ζ = 1/4*": [41, 52, 95, 100, 105, 126, 128, 131, 137, 141, 155, 155, 161, 165, 172, "…", 1136, 1152, 1171, 1211, 1239], "ζ = 1/2": [66, 87, 93, 93, 114, 117, 128, 132, 139, 141, 159, 161, 168, 172, 177, "…", 1134, 1155, 1168, 1211, 1239]}, "(0, ζ, 0)": {"ζ = 0": [0, 0, 0, 103, 107, 110, 129, 139, 144, 150, 151, 155, 164, 174, 178, 185, 187, "…", 1134, 1141, 1173, 1218, 1224], "ζ = 1/4*": [32, 41, 61, 92, 108, 109, 127, 130, 144, 148, 148, 158, 163, 167, 176, "…", 1126, 1150, 1170, 1219, 1224], "ζ = 1/2": [63, 63, 80, 80, 111, 111, 120, 120, 142, 142, 151, 151, 162, 162, 175, 175, 187, 187, 198, 198, 220, 220, 239, 239, 255, 255, 268, 268, 302, 302, "…", 1077, 1077, 1112, 1112, 1118, 1118, 1161, 1161, 1222, 1222]}, "(0, 0, ζ)": {"ζ = 0": [0, 0, 0, 103, 107, 110, 129, 138, 144, 150, 151, 154, 164, 174, 178, 183, 185, "…", 1136, 1141, 1147, 1173, 1237], "ζ = 1/4*": [54, 69, 92, 125, 134, 136, 139, 140, 144, 146, 150, 153, 169, 177, 184, "…", 1130, 1140, 1162, 1163, 1218], "ζ = 1/2": [106, 106, 124, 124, 126, 126, 139, 139, 148, 148, 162, 162, 184, 184, 189, 189, 196, 196, 209, 209, 229, 229, 249, 249, 251, 251, 272, 272, 292, 292, "…", 1106, 1106, 1115, 1115, 1128, 1128, 1147, 1147, 1188, 1188]}}, "density_of_states": {"bin_width_cm-1": 100, "percent_of_modes": [2, 17, 13, 14, 13, 10, 6, 4, 4, 0, 8, 8, 1]}, "mean_frequency_cm-1": 514, "mean_frequency_by_element_cm-1": {"Mg": 322, "Al": 492, "P": 663, "O": 527}, "debye_temperature_of_the_mean_frequency_K": 986, "widest_gap_cm-1": 118, "branch_groups": [{"branches": 60, "range_cm-1": [0, 540], "kinetic_energy_percent": {"O": 62, "Mg": 19, "Al": 12}}, {"branches": 8, "range_cm-1": [560, 627], "kinetic_energy_percent": {"O": 62, "P": 23}}, {"branches": 8, "range_cm-1": [634, 767], "kinetic_energy_percent": {"O": 46, "Al": 35, "P": 18}}, {"branches": 4, "range_cm-1": [831, 897], "kinetic_energy_percent": {"O": 75, "Al": 24}}, {"branches": 16, "range_cm-1": [1015, 1247], "kinetic_energy_percent": {"O": 71, "P": 27}}], "zero_point_energy_meV_per_atom": 95.6, "vibrational_free_energy_meV_per_atom": {"50 K": 95, "100 K": 95, "200 K": 89, "298 K": 77, "600 K": 11, "1000 K": -128}, "vibrational_entropy_J_per_K_mol_atoms": {"50 K": 0.6, "100 K": 2.9, "200 K": 8.7, "298 K": 14.2, "600 K": 27.4, "1000 K": 38.9}, "isochoric_heat_capacity_J_per_K_mol_atoms": {"50 K": 1.6, "100 K": 5.4, "200 K": 11.7, "298 K": 15.7, "600 K": 21.4, "1000 K": 23.5}, "isochoric_specific_heat_at_298_K_J_per_g_K": 0.776, "mean_on_site_force_constant_N_per_m": {"Mg": 169, "Al": 478, "P": 1067, "O": 370}, "rms_displacement_along_one_axis_at_298_K_Å": {"Mg": 0.079, "Al": 0.069, "P": 0.067, "O": 0.091}, "rms_displacement_along_one_axis_at_0_K_Å": {"Mg": 0.051, "Al": 0.043, "P": 0.039, "O": 0.058}, "rms_displacement_by_axis_at_298_K_Å": {"Mg": {"a": 0.084, "b": 0.075, "c": 0.079}, "Al": {"a": 0.067, "b": 0.069, "c": 0.071}, "P": {"a": 0.064, "b": 0.064, "c": 0.072}, "O": {"a": 0.091, "b": 0.088, "c": 0.095}}}, "ground_state": {"method": "r²SCAN", "program": "dft", "energy_above_hull_meV_per_atom": 2, "magnetic_order": "none"}, "notes_on_the_results": {"notes": ["The zone's boundary is listed only where a wave doubles the cell. The softest mode there has 49% of its kinetic energy on O, 17% on P, 17% on Al and 16% on Mg."]}, "run_times": {"this_property": ["r²SCAN single point (32 atoms, 32 k-points): 27 s on 4 vCPUs (AMD EPYC).", "r²SCAN single point, 216 runs: from 9 s (32 atoms, 32 k-points) to 34 s (64 atoms, 16 k-points) on 16 vCPUs, summing to 72 min.", "r²SCAN DFPT permittivity and Born charges with their ground state (32 atoms, 36 k-points, further k-points of its own for the field's response): 30 s on 16 vCPUs (AMD EPYC).", "phonopy, phonon spectrum and thermal properties from given force constants (32 atoms): 9 s on 4 vCPUs (AMD EPYC).", "phonopy, phonon density of states from given force constants (32 atoms): 4 s on 4 vCPUs (AMD EPYC).", "phonopy, phonon dispersion from given force constants (32 atoms): 2 s on 4 vCPUs (AMD EPYC).", "Together these used 19 vCPU-hours."]}}